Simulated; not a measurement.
{"formula": "K2Ba3Cu2Sb2S10", "space_group": "C2/m", "property": "Bader charges", "method": {"name": "r²SCAN+rVV10, with Bader's analysis of the density", "program": "our DFT code", "known_error": "In our tests on over 100 crystals, our DFT code's and VASP's mean charges of an element differed by 0.01 e in the median, and by about 0.3 e at most, in perchlorates, where our DFT code's match a calculation with all the electrons."}, "notes": ["Sites are numbered by element in the order of the structure's list, and are given only where an element's atoms differ by 0.05 e or more.", "A Bader charge is not an oxidation state: in a salt it's usually smaller, and in an alloy it also counts how the atoms share the space.", "Our own script averages the atoms' charges, and gives any maximum of the density on a bond between two like atoms of a non-metal or metalloid to those atoms.", "The values leave out spin–orbit coupling.", "The remaining notes are on the crystal's structure and ground state.", "r²SCAN+rVV10 puts Cu's and Ag's filled d levels too high, so such a compound's gap is typically 0.6 to 1.1 eV too narrow, and can close."], "values": {"mean_charges_e": {"K": 0.84, "Ba": 1.49, "Cu": 0.46, "Sb": 1.09, "S": -0.93}, "charges_of_unlike_sites_e": {"S1": -0.97, "S2": -0.7, "S3": -1.13}, "mean_basin_volumes_Å3": {"K": 21.6, "Ba": 25.5, "Cu": 13.0, "Sb": 24.5, "S": 28.1}}, "structure": {"cell": {"a": 15.725, "b": 7.275, "c": 9.195, "beta": 115.26}, "sites": [["K", "4i", 0.2901, 0, 0.0646], ["Ba", "2a", 0, 0, 0], ["Ba", "4i", 0.1668, 0, 0.5083], ["Cu", "4h", 0, 0.2943, 0.5], ["Sb", "4i", 0.4319, 0, 0.7851], ["S", "4i", 0.381, 0, 0.4943], ["S", "8j", 0.066, 0.148, 0.7383], ["S", "8j", 0.172, 0.2542, 0.214]], "relaxed_in": "r²SCAN+rVV10", "starting_structure": "a calculated one from the Open Quantum Materials Database"}, "ground_state": {"method": "r²SCAN+rVV10", "program": "our DFT code", "energy_above_hull_meV_per_atom": 4, "magnetic_order": "none"}, "run_times": {"this_property": ["Our DFT code, r²SCAN+rVV10 single point with Bader charges (19 atoms, 100 k-points): 20 s on 16 vCPUs (AMD EPYC)."]}}